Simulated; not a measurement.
{"formula": "YNbO4", "space_group": "C2/c", "property": "dielectric response", "method": {"name": "r²SCAN perturbation theory, at 0 K", "program": "dft", "known_error": "In our tests against measurements, in r²SCAN, electronic permittivities under 5, in transition metals' compounds, were typically 10% off (4 crystals), and static ones under 20 were 4% off (85, mostly measured at room temperature)."}, "notes": ["The indices and the reflectance, at normal incidence, hold well below the gap and above the vibrations, and the polarisability is by Clausius and Mossotti's relation. A single permittivity is a mean over directions, and the single index and the reflectance follow from the mean electronic permittivity. The principal indices are listed lowest first, and the birefringence is their spread.", "Tensors have x along a and y in the plane of a and b, and a Born tensor is that of the atom at its site's listed position, with a row for each direction of the field. An element's sites are numbered in the structure's order.", "The listed frequencies are harmonic, at Γ and transverse, with each degenerate set given once. Stability away from Γ wasn't calculated.", "The remaining notes are on the crystal's structure and ground state.", "In a wide-gap oxide of Ti, V, Nb, Ta, Mo or W, the gap in r²SCAN is typically 0 to 15% below the measured edge of absorption, by our tests."], "structure": {"cell": {"a": 7.084, "b": 10.985, "c": 5.093, "beta": 131.81}, "sites": [["Y", "4e", 0, 0.1285, 0.25], ["Nb", "4e", 0, 0.6081, 0.25], ["O", "8f", 0.1604, 0.2896, 0.6617], ["O", "8f", 0.2469, 0.4675, 0.2017]], "relaxed_in": "r²SCAN", "starting_structure": "a measured one from the Crystallography Open Database"}, "values": {"static_permittivity": 19.6, "electronic_permittivity": 4.47, "ionic_permittivity": 15.1, "refractive_index": 2.11, "principal_refractive_indices": [2.069, 2.087, 2.182], "birefringence": 0.113, "reflectance_below_the_gap": 0.128, "electronic_polarisability_Å3_per_formula_unit": 9.45, "static_permittivity_tensor": [[25.0, 0, -6.8], [0, 13.4, 0], [-6.8, 0, 20.3]], "electronic_permittivity_tensor": [[4.58, 0, -0.2], [0, 4.28, 0], [-0.2, 0, 4.53]], "born_charges_e": [{"site": "Y", "mean": 4.26, "tensor": [[4.49, 0, -0.1], [0, 3.9, 0], [0.38, 0, 4.38]]}, {"site": "Nb", "mean": 5.45, "tensor": [[5.62, 0, -0.52], [0, 5.23, 0], [-1.06, 0, 5.49]]}, {"site": "O1", "mean": -2.42, "tensor": [[-3.29, 0.98, 0.35], [0.97, -2.45, -0.51], [0.4, -0.39, -1.51]]}, {"site": "O2", "mean": -2.44, "tensor": [[-1.77, 0.11, -0.04], [-0.02, -2.11, -0.67], [-0.06, -0.69, -3.43]]}], "infrared_active_frequencies_cm-1": [148, 172, 173, 214, 228, 245, 280, 338, 378, 447, 535, 584, 627, 658, 790], "permittivity_that_each_adds": [5.87, 0.05, 1.09, 1.04, 1.08, 1.89, 0.03, 0.76, 0.51, 0.52, 0.05, 1.0, 0.47, 0.73, 0.03], "other_optical_frequencies_cm-1": [131, 143, 164, 210, 215, 225, 238, 325, 330, 337, 379, 419, 435, 460, 661, 687, 702, 811], "highest_polar_longitudinal_frequency_cm-1": 844}, "measured": ["Measured: highest zone-centre phonon 815 cm⁻¹ (M fergusonite (monoclinic), powder, Raman-active modes only, Raman spectroscopy).", "Measured: highest zone-centre phonon 832 cm⁻¹ (M fergusonite (monoclinic), Raman-active modes only, Raman spectroscopy)."], "ground_state": {"method": "r²SCAN", "program": "dft", "energy_above_hull_meV_per_atom": 0, "magnetic_order": "none"}, "notes_on_the_results": {"notes": ["Of the 15.1 that the ions add to the mean permittivity, 5.87 comes from the vibration at 148 cm⁻¹ (kinetic energy 84% O and 14% Nb) and 1.89 from that at 245 cm⁻¹ (82% O and 17% Y). The polar vibrations' mean frequency, weighted by what each adds and taken over inverse squares, is 194 cm⁻¹.", "The lowest optical vibration's kinetic energy is 57% Nb, 24% O and 20% Y, and the highest one's 95% O.", "The structure's symmetry forbids piezoelectricity."]}, "run_times": {"this_property": ["r²SCAN DFPT Γ-point phonons, permittivity and Born charges with their ground state (12 atoms, 75 k-points): 2.4 min on 16 vCPUs (Intel Xeon)."]}}